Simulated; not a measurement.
{"series": "A molecule breaks one of a surface atom's bonds (the etchant: H₂O; the surface: Ge(100)-(2×1), with one H on each dimer atom; the site: 1; the bond: to *Ge (a back bond); the atom's end groups: (OH); the atom's bonds to the solid: 3)", "what_changes": "the proton's relay", "about": "These values are gathered from the members' own records, and the series may have further members that aren't given here. A pair of members is compared in the methods that have both. The methods disagree on it if two put it in opposite orders, each by more than any stated margin, and it's otherwise too close to tell if one is within that margin. Signs are counted likewise. A percentage is null where the mean size is within the margin. Agreement between methods doesn't show that they're right.", "quantities": [{"quantity": "the barrier from the lowest earlier minimum on the surface to the saddle, in eV", "methods_and_checks": ["Plane-wave PAW DFT on slabs in VASP 6.6.1, with no zero-point terms. A learned potential proposed the structures, r²SCAN+rVV10 converged them, and any other method is a single point on those. Where 17 saddles from the same search were set against experiments, mostly for small molecules on silicon and metals, r²SCAN+rVV10's energy from the gas was off by 0.38 eV on average (70% of their mean size), and too low in 16. Against seven measured activation energies of eliminations from silanes, halodisilanes and germanes in the gas, r²SCAN+rVV10 with zero-point terms was off by 0.18 eV on average (8%), and missed our mark on the changes between like reactions (0.28 eV off, or about 100% of their mean size). On those molecules ωB97M-V (7%) and CCSD(T) (5%) met our marks. The highest step of one atom's removal didn't predict the measured activation energies of eight whole etches of Si and SiO₂, and missed our mark. Three of those, all by halogens or their atoms, had a stage for which no path to a stable product was found, and the other five were off by 0.8 eV on average (about 80%). These checks, and any counts of repeated searches, are from calculations in our DFT code, another code. The quickest 26 of 28 steps that were searched afresh in both codes had the same sort of outcome, though in one a search found only a part of the path. Their r²SCAN+rVV10 barriers and other energies differed by a mean 0.018 eV (under 2%), and by at most 0.05 eV but for two reaction energies (0.13 and 0.28 eV), whose searches probably found different products. The other 2 weren't compared. RPBE has no dispersion term, so can put a state that dispersion binds, as it does a large adsorbed molecule, far too high. The methods' agreement is therefore also counted without it. A value “on a cluster” is a hybrid's on the slab, corrected to the named method on a cluster that is cut from it, and so isn't independent of that hybrid's."], "members": [{"member": "H₂O", "r²SCAN+rVV10": 1.91, "HSE06-D3(BJ)": 2.1, "rev-vdW-DF2": 1.8, "RPBE": 1.99, "ωB97M-V on a cluster": 2.2}, {"member": "NH₃", "note": "Its own record lists a doubt.", "r²SCAN+rVV10": 1.77, "HSE06-D3(BJ)": 1.97, "rev-vdW-DF2": 1.72, "RPBE": 1.98, "ωB97M-V on a cluster": 1.99}, {"member": "none", "r²SCAN+rVV10": 1.66, "HSE06-D3(BJ)": 1.8, "rev-vdW-DF2": 1.61, "RPBE": 1.71, "ωB97M-V on a cluster": 1.84}], "agreement": {"margin": 0.03, "all methods but RPBE and ωB97M-V on a cluster": {"on_each_member's_sign": {"agree": 3, "disagree": 0}, "on_each_pair's_order": {"agree": 3, "disagree": 0}}, "all methods": {"on_each_member's_sign": {"agree": 3, "disagree": 0}, "on_each_pair's_order": {"agree": 2, "disagree": 0, "too_close_to_tell": 1}}, "HSE06-D3(BJ) against r²SCAN+rVV10": {"on_each_member's_sign": {"agree": 3, "disagree": 0}, "on_each_pair's_order": {"agree": 3, "disagree": 0}, "mean_difference": 0.177, "mean_absolute_difference_as_percent_of_the_mean_size": 9.9, "mean_absolute_difference_in_changes_between_members_as_percent_of_their_mean_size": 24.0}, "rev-vdW-DF2 against r²SCAN+rVV10": {"on_each_member's_sign": {"agree": 3, "disagree": 0}, "on_each_pair's_order": {"agree": 3, "disagree": 0}, "mean_difference": -0.07, "mean_absolute_difference_as_percent_of_the_mean_size": 3.9, "mean_absolute_difference_in_changes_between_members_as_percent_of_their_mean_size": 24.0}, "RPBE against r²SCAN+rVV10": {"on_each_member's_sign": {"agree": 3, "disagree": 0}, "on_each_pair's_order": {"agree": 2, "disagree": 0, "too_close_to_tell": 1}, "mean_difference": 0.113, "mean_absolute_difference_as_percent_of_the_mean_size": 6.4, "mean_absolute_difference_in_changes_between_members_as_percent_of_their_mean_size": 64.0}, "ωB97M-V on a cluster against r²SCAN+rVV10": {"on_each_member's_sign": {"agree": 3, "disagree": 0}, "on_each_pair's_order": {"agree": 3, "disagree": 0}, "mean_difference": 0.23, "mean_absolute_difference_as_percent_of_the_mean_size": 12.9, "mean_absolute_difference_in_changes_between_members_as_percent_of_their_mean_size": 44.0}}}, {"quantity": "the largest rise on the whole way from the reactants to the products, any desorption included, in eV", "methods_and_checks": ["Plane-wave PAW DFT on slabs in VASP 6.6.1, with no zero-point terms. A learned potential proposed the structures, r²SCAN+rVV10 converged them, and any other method is a single point on those. Where 17 saddles from the same search were set against experiments, mostly for small molecules on silicon and metals, r²SCAN+rVV10's energy from the gas was off by 0.38 eV on average (70% of their mean size), and too low in 16. Against seven measured activation energies of eliminations from silanes, halodisilanes and germanes in the gas, r²SCAN+rVV10 with zero-point terms was off by 0.18 eV on average (8%), and missed our mark on the changes between like reactions (0.28 eV off, or about 100% of their mean size). On those molecules ωB97M-V (7%) and CCSD(T) (5%) met our marks. The highest step of one atom's removal didn't predict the measured activation energies of eight whole etches of Si and SiO₂, and missed our mark. Three of those, all by halogens or their atoms, had a stage for which no path to a stable product was found, and the other five were off by 0.8 eV on average (about 80%). These checks, and any counts of repeated searches, are from calculations in our DFT code, another code. The quickest 26 of 28 steps that were searched afresh in both codes had the same sort of outcome, though in one a search found only a part of the path. Their r²SCAN+rVV10 barriers and other energies differed by a mean 0.018 eV (under 2%), and by at most 0.05 eV but for two reaction energies (0.13 and 0.28 eV), whose searches probably found different products. The other 2 weren't compared. RPBE has no dispersion term, so can put a state that dispersion binds, as it does a large adsorbed molecule, far too high. The methods' agreement is therefore also counted without it. A value “on a cluster” is a hybrid's on the slab, corrected to the named method on a cluster that is cut from it, and so isn't independent of that hybrid's."], "members": [{"member": "H₂O", "r²SCAN+rVV10": 1.91, "HSE06-D3(BJ)": 2.1, "rev-vdW-DF2": 1.8, "RPBE": 1.99, "ωB97M-V on a cluster": 2.2}, {"member": "NH₃", "note": "Its own record lists a doubt.", "r²SCAN+rVV10": 1.77, "HSE06-D3(BJ)": 1.97, "rev-vdW-DF2": 1.72, "RPBE": 1.98, "ωB97M-V on a cluster": 1.99}, {"member": "none", "r²SCAN+rVV10": 1.66, "HSE06-D3(BJ)": 1.8, "rev-vdW-DF2": 1.61, "RPBE": 1.71, "ωB97M-V on a cluster": 1.84}], "agreement": {"margin": 0.03, "all methods but RPBE and ωB97M-V on a cluster": {"on_each_member's_sign": {"agree": 3, "disagree": 0}, "on_each_pair's_order": {"agree": 3, "disagree": 0}}, "all methods": {"on_each_member's_sign": {"agree": 3, "disagree": 0}, "on_each_pair's_order": {"agree": 2, "disagree": 0, "too_close_to_tell": 1}}, "HSE06-D3(BJ) against r²SCAN+rVV10": {"on_each_member's_sign": {"agree": 3, "disagree": 0}, "on_each_pair's_order": {"agree": 3, "disagree": 0}, "mean_difference": 0.177, "mean_absolute_difference_as_percent_of_the_mean_size": 9.9, "mean_absolute_difference_in_changes_between_members_as_percent_of_their_mean_size": 24.0}, "rev-vdW-DF2 against r²SCAN+rVV10": {"on_each_member's_sign": {"agree": 3, "disagree": 0}, "on_each_pair's_order": {"agree": 3, "disagree": 0}, "mean_difference": -0.07, "mean_absolute_difference_as_percent_of_the_mean_size": 3.9, "mean_absolute_difference_in_changes_between_members_as_percent_of_their_mean_size": 24.0}, "RPBE against r²SCAN+rVV10": {"on_each_member's_sign": {"agree": 3, "disagree": 0}, "on_each_pair's_order": {"agree": 2, "disagree": 0, "too_close_to_tell": 1}, "mean_difference": 0.113, "mean_absolute_difference_as_percent_of_the_mean_size": 6.4, "mean_absolute_difference_in_changes_between_members_as_percent_of_their_mean_size": 64.0}, "ωB97M-V on a cluster against r²SCAN+rVV10": {"on_each_member's_sign": {"agree": 3, "disagree": 0}, "on_each_pair's_order": {"agree": 3, "disagree": 0}, "mean_difference": 0.23, "mean_absolute_difference_as_percent_of_the_mean_size": 12.9, "mean_absolute_difference_in_changes_between_members_as_percent_of_their_mean_size": 44.0}}}, {"quantity": "the saddle's energy from the gas, in eV", "methods_and_checks": ["Plane-wave PAW DFT on slabs in VASP 6.6.1, with no zero-point terms. A learned potential proposed the structures, r²SCAN+rVV10 converged them, and any other method is a single point on those. Where 17 saddles from the same search were set against experiments, mostly for small molecules on silicon and metals, r²SCAN+rVV10's energy from the gas was off by 0.38 eV on average (70% of their mean size), and too low in 16. Against seven measured activation energies of eliminations from silanes, halodisilanes and germanes in the gas, r²SCAN+rVV10 with zero-point terms was off by 0.18 eV on average (8%), and missed our mark on the changes between like reactions (0.28 eV off, or about 100% of their mean size). On those molecules ωB97M-V (7%) and CCSD(T) (5%) met our marks. The highest step of one atom's removal didn't predict the measured activation energies of eight whole etches of Si and SiO₂, and missed our mark. Three of those, all by halogens or their atoms, had a stage for which no path to a stable product was found, and the other five were off by 0.8 eV on average (about 80%). These checks, and any counts of repeated searches, are from calculations in our DFT code, another code. The quickest 26 of 28 steps that were searched afresh in both codes had the same sort of outcome, though in one a search found only a part of the path. Their r²SCAN+rVV10 barriers and other energies differed by a mean 0.018 eV (under 2%), and by at most 0.05 eV but for two reaction energies (0.13 and 0.28 eV), whose searches probably found different products. The other 2 weren't compared. RPBE has no dispersion term, so can put a state that dispersion binds, as it does a large adsorbed molecule, far too high. The methods' agreement is therefore also counted without it. A value “on a cluster” is a hybrid's on the slab, corrected to the named method on a cluster that is cut from it, and so isn't independent of that hybrid's."], "members": [{"member": "H₂O", "r²SCAN+rVV10": 0.87, "HSE06-D3(BJ)": 1.17, "rev-vdW-DF2": 0.88, "RPBE": 1.85, "ωB97M-V on a cluster": 1.27}, {"member": "NH₃", "note": "Its own record lists a doubt.", "r²SCAN+rVV10": 0.68, "HSE06-D3(BJ)": 0.94, "rev-vdW-DF2": 0.7, "RPBE": 1.7, "ωB97M-V on a cluster": 1.02}, {"member": "none", "r²SCAN+rVV10": 1.15, "HSE06-D3(BJ)": 1.34, "rev-vdW-DF2": 1.14, "RPBE": 1.63, "ωB97M-V on a cluster": 1.36}], "agreement": {"margin": 0.03, "all methods but RPBE and ωB97M-V on a cluster": {"on_each_member's_sign": {"agree": 3, "disagree": 0}, "on_each_pair's_order": {"agree": 3, "disagree": 0}}, "all methods": {"on_each_member's_sign": {"agree": 3, "disagree": 0}, "on_each_pair's_order": {"agree": 1, "disagree": 2}}, "HSE06-D3(BJ) against r²SCAN+rVV10": {"on_each_member's_sign": {"agree": 3, "disagree": 0}, "on_each_pair's_order": {"agree": 3, "disagree": 0}, "mean_difference": 0.25, "mean_absolute_difference_as_percent_of_the_mean_size": 27.8, "mean_absolute_difference_in_changes_between_members_as_percent_of_their_mean_size": 23.4}, "rev-vdW-DF2 against r²SCAN+rVV10": {"on_each_member's_sign": {"agree": 3, "disagree": 0}, "on_each_pair's_order": {"agree": 3, "disagree": 0}, "mean_difference": 0.00667, "mean_absolute_difference_as_percent_of_the_mean_size": 1.5, "mean_absolute_difference_in_changes_between_members_as_percent_of_their_mean_size": 6.4}, "RPBE against r²SCAN+rVV10": {"on_each_member's_sign": {"agree": 3, "disagree": 0}, "on_each_pair's_order": {"agree": 1, "disagree": 2}, "mean_difference": 0.827, "mean_absolute_difference_as_percent_of_the_mean_size": 91.9, "mean_absolute_difference_in_changes_between_members_as_percent_of_their_mean_size": 114.9}, "ωB97M-V on a cluster against r²SCAN+rVV10": {"on_each_member's_sign": {"agree": 3, "disagree": 0}, "on_each_pair's_order": {"agree": 3, "disagree": 0}, "mean_difference": 0.317, "mean_absolute_difference_as_percent_of_the_mean_size": 35.2, "mean_absolute_difference_in_changes_between_members_as_percent_of_their_mean_size": 40.4}}}, {"quantity": "the adsorption energy, in eV", "methods_and_checks": ["Plane-wave PAW DFT on slabs in VASP 6.6.1, with no zero-point terms. A learned potential proposed the structures, r²SCAN+rVV10 converged them, and any other method is a single point on those. Where 17 saddles from the same search were set against experiments, mostly for small molecules on silicon and metals, r²SCAN+rVV10's energy from the gas was off by 0.38 eV on average (70% of their mean size), and too low in 16. Against seven measured activation energies of eliminations from silanes, halodisilanes and germanes in the gas, r²SCAN+rVV10 with zero-point terms was off by 0.18 eV on average (8%), and missed our mark on the changes between like reactions (0.28 eV off, or about 100% of their mean size). On those molecules ωB97M-V (7%) and CCSD(T) (5%) met our marks. The highest step of one atom's removal didn't predict the measured activation energies of eight whole etches of Si and SiO₂, and missed our mark. Three of those, all by halogens or their atoms, had a stage for which no path to a stable product was found, and the other five were off by 0.8 eV on average (about 80%). These checks, and any counts of repeated searches, are from calculations in our DFT code, another code. The quickest 26 of 28 steps that were searched afresh in both codes had the same sort of outcome, though in one a search found only a part of the path. Their r²SCAN+rVV10 barriers and other energies differed by a mean 0.018 eV (under 2%), and by at most 0.05 eV but for two reaction energies (0.13 and 0.28 eV), whose searches probably found different products. The other 2 weren't compared. RPBE has no dispersion term, so can put a state that dispersion binds, as it does a large adsorbed molecule, far too high. The methods' agreement is therefore also counted without it. A value “on a cluster” is a hybrid's on the slab, corrected to the named method on a cluster that is cut from it, and so isn't independent of that hybrid's."], "members": [{"member": "H₂O", "r²SCAN+rVV10": -1.04, "HSE06-D3(BJ)": -0.92, "rev-vdW-DF2": -0.92, "RPBE": -0.14, "ωB97M-V on a cluster": -0.94}, {"member": "NH₃", "note": "Its own record lists a doubt.", "r²SCAN+rVV10": -1.09, "HSE06-D3(BJ)": -1.04, "rev-vdW-DF2": -1.02, "RPBE": -0.27, "ωB97M-V on a cluster": -0.98}, {"member": "none", "r²SCAN+rVV10": -0.5, "HSE06-D3(BJ)": -0.46, "rev-vdW-DF2": -0.47, "RPBE": -0.09, "ωB97M-V on a cluster": -0.47}], "agreement": {"margin": 0.03, "all methods but RPBE and ωB97M-V on a cluster": {"on_each_member's_sign": {"agree": 3, "disagree": 0}, "on_each_pair's_order": {"agree": 3, "disagree": 0}}, "all methods": {"on_each_member's_sign": {"agree": 3, "disagree": 0}, "on_each_pair's_order": {"agree": 3, "disagree": 0}}, "HSE06-D3(BJ) against r²SCAN+rVV10": {"on_each_member's_sign": {"agree": 3, "disagree": 0}, "on_each_pair's_order": {"agree": 3, "disagree": 0}, "mean_difference": 0.07, "mean_absolute_difference_as_percent_of_the_mean_size": 8.0, "mean_absolute_difference_in_changes_between_members_as_percent_of_their_mean_size": 13.6}, "rev-vdW-DF2 against r²SCAN+rVV10": {"on_each_member's_sign": {"agree": 3, "disagree": 0}, "on_each_pair's_order": {"agree": 3, "disagree": 0}, "mean_difference": 0.0733, "mean_absolute_difference_as_percent_of_the_mean_size": 8.4, "mean_absolute_difference_in_changes_between_members_as_percent_of_their_mean_size": 15.3}, "RPBE against r²SCAN+rVV10": {"on_each_member's_sign": {"agree": 3, "disagree": 0}, "on_each_pair's_order": {"agree": 3, "disagree": 0}, "mean_difference": 0.71, "mean_absolute_difference_as_percent_of_the_mean_size": 81.0, "mean_absolute_difference_in_changes_between_members_as_percent_of_their_mean_size": 83.1}, "ωB97M-V on a cluster against r²SCAN+rVV10": {"on_each_member's_sign": {"agree": 3, "disagree": 0}, "on_each_pair's_order": {"agree": 3, "disagree": 0}, "mean_difference": 0.08, "mean_absolute_difference_as_percent_of_the_mean_size": 9.1, "mean_absolute_difference_in_changes_between_members_as_percent_of_their_mean_size": 13.6}}}, {"quantity": "the reaction energy, in eV", "methods_and_checks": ["Plane-wave PAW DFT on slabs in VASP 6.6.1, with no zero-point terms. A learned potential proposed the structures, r²SCAN+rVV10 converged them, and any other method is a single point on those. Where 17 saddles from the same search were set against experiments, mostly for small molecules on silicon and metals, r²SCAN+rVV10's energy from the gas was off by 0.38 eV on average (70% of their mean size), and too low in 16. Against seven measured activation energies of eliminations from silanes, halodisilanes and germanes in the gas, r²SCAN+rVV10 with zero-point terms was off by 0.18 eV on average (8%), and missed our mark on the changes between like reactions (0.28 eV off, or about 100% of their mean size). On those molecules ωB97M-V (7%) and CCSD(T) (5%) met our marks. The highest step of one atom's removal didn't predict the measured activation energies of eight whole etches of Si and SiO₂, and missed our mark. Three of those, all by halogens or their atoms, had a stage for which no path to a stable product was found, and the other five were off by 0.8 eV on average (about 80%). These checks, and any counts of repeated searches, are from calculations in our DFT code, another code. The quickest 26 of 28 steps that were searched afresh in both codes had the same sort of outcome, though in one a search found only a part of the path. Their r²SCAN+rVV10 barriers and other energies differed by a mean 0.018 eV (under 2%), and by at most 0.05 eV but for two reaction energies (0.13 and 0.28 eV), whose searches probably found different products. The other 2 weren't compared. RPBE has no dispersion term, so can put a state that dispersion binds, as it does a large adsorbed molecule, far too high. The methods' agreement is therefore also counted without it. A value “on a cluster” is a hybrid's on the slab, corrected to the named method on a cluster that is cut from it, and so isn't independent of that hybrid's. A relay comes back unchanged, so it can't change this energy. Any differences here only show which forms of the surface and the product each case's search found."], "members": [{"member": "H₂O", "r²SCAN+rVV10": 0.41, "HSE06-D3(BJ)": 0.58, "rev-vdW-DF2": 0.47, "RPBE": 0.85, "ωB97M-V on a cluster": 0.47}, {"member": "NH₃", "note": "Its own record lists a doubt.", "r²SCAN+rVV10": 0.36, "HSE06-D3(BJ)": 0.54, "rev-vdW-DF2": 0.43, "RPBE": 0.85, "ωB97M-V on a cluster": 0.45}, {"member": "none", "r²SCAN+rVV10": 0.4, "HSE06-D3(BJ)": 0.57, "rev-vdW-DF2": 0.47, "RPBE": 0.88, "ωB97M-V on a cluster": 0.45}], "agreement": {"margin": 0.03, "all methods but RPBE and ωB97M-V on a cluster": {"on_each_member's_sign": {"agree": 3, "disagree": 0}, "on_each_pair's_order": {"agree": 1, "disagree": 0, "too_close_to_tell": 2}}, "all methods": {"on_each_member's_sign": {"agree": 3, "disagree": 0}, "on_each_pair's_order": {"agree": 0, "disagree": 0, "too_close_to_tell": 3}}, "HSE06-D3(BJ) against r²SCAN+rVV10": {"on_each_member's_sign": {"agree": 3, "disagree": 0}, "on_each_pair's_order": {"agree": 1, "disagree": 0, "too_close_to_tell": 2}, "mean_difference": 0.173, "mean_absolute_difference_as_percent_of_the_mean_size": 44.4, "mean_absolute_difference_in_changes_between_members_as_percent_of_their_mean_size": 20.0}, "rev-vdW-DF2 against r²SCAN+rVV10": {"on_each_member's_sign": {"agree": 3, "disagree": 0}, "on_each_pair's_order": {"agree": 2, "disagree": 0, "too_close_to_tell": 1}, "mean_difference": 0.0667, "mean_absolute_difference_as_percent_of_the_mean_size": 17.1, "mean_absolute_difference_in_changes_between_members_as_percent_of_their_mean_size": 20.0}, "RPBE against r²SCAN+rVV10": {"on_each_member's_sign": {"agree": 3, "disagree": 0}, "on_each_pair's_order": {"agree": 0, "disagree": 0, "too_close_to_tell": 3}, "mean_difference": 0.47, "mean_absolute_difference_as_percent_of_the_mean_size": 120.5, "mean_absolute_difference_in_changes_between_members_as_percent_of_their_mean_size": 100.0}, "ωB97M-V on a cluster against r²SCAN+rVV10": {"on_each_member's_sign": {"agree": 3, "disagree": 0}, "on_each_pair's_order": {"agree": 0, "disagree": 0, "too_close_to_tell": 3}, "mean_difference": 0.0667, "mean_absolute_difference_as_percent_of_the_mean_size": 17.1, "mean_absolute_difference_in_changes_between_members_as_percent_of_their_mean_size": 80.0}}}]}